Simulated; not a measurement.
{"formula": "MnSnGeCl6", "space_group": "P-31c", "property": "altermagnetism and spin splitting", "method": {"name": "r²SCAN+U+rVV10 (U = 1.7 eV on Mn)", "program": "dft", "known_error": "Its classing of a given order agreed with a second analysis for all 137 antiferromagnets in our tests, so it is as sure as the calculated order and structure."}, "notes": ["These values belong to the calculated collinear order, which may well not be the real one, and another order would have others.", "The values leave out spin–orbit coupling.", "The remaining notes are on the crystal's structure and ground state.", "In our tests on five chlorides and bromides, the gap in r²SCAN with a U was up to 1.5 eV too narrow.", "With spin–orbit coupling a gap in r²SCAN+U+rVV10 is usually too narrow, so it needn't be nearer the real one than the gap without.", "r²SCAN+U+rVV10 can choose the wrong magnetic order, or give one to a crystal that really has none."], "values": {"is_altermagnet": false, "largest_spin_moment_within_a_sphere_μB": 4.49}, "structure": {"cell": {"a": 6.631, "c": 12.212}, "sites": [["Mn", "2c", "1/3", "2/3", 0.25], ["Sn", "2b", 0, 0, 0], ["Ge", "2d", "2/3", "1/3", 0.25], ["Cl", "12i", 0.0133, 0.3613, 0.1302]], "relaxed_in": "r²SCAN+U+rVV10 (U = 1.7 eV on Mn)", "starting_structure": "a calculated one from the Alexandria database"}, "ground_state": {"method": "r²SCAN+U+rVV10", "program": "dft", "energy_above_hull_meV_per_atom": 52, "magnetic_order": "antiferromagnetic"}, "notes_on_the_results": {"notes": ["In the calculated order, spins are parallel out to 6.63 Å, and opposed in all of the Mn–Mn pairs at 7.21 Å and in all at 9.79 Å. The real crystal's pattern can be another.", "It isn't an altermagnet, since an inversion takes one spin's atoms to the other's, which makes the two spins' bands the same at every k-point. None of the orders that were searched is one."]}}